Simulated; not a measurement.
{"material": "amorphous SiO₂/largely crystalline HfO₂ with an oxide layer of 50% Al and 50% Ta, at 10.9×10¹⁴ cations/cm²", "family": "thinner and thicker dipole layers between amorphous silica and largely crystalline hafnia", "design": {"dopant": "Ta", "codopant": "Al", "share": 50, "cations": 12}, "added_cations_1e14_per_cm2": {"Al": 5.44, "Ta": 5.44}, "method": "Learned potentials made this structure. NEP89 quenched the two films, and PET-MAD relaxed them, and then, with every mass set to 25 u, melted the middle of the stack at 5000 K, held it at 3200 K for 4.5 ps, cooled it to 1400 K in 9 ps and then to 100 K, and relaxed it. r²SCAN at 500 eV (PAW, Γ point, dipole correction) then relaxed it for up to 12 steps, towards 0.12 eV/Å. Atoms tagged 0 stayed where the potentials put them, and those tagged 2 moved as one body. The undoped stacks' and crystalline oxides' values were calculated beforehand in the DFT code, with the same PAW files. A threshold shift is the vacuum step of a blank, which is the same stack with a layer of HfO₂, less this stack's. The blank's layer has as many cations as this one. What HSE06 adds to the blank is taken from a blank with eight. No cell was tested for whether bonds still join the silica to the hafnia.", "check_against_measurements": "At this dose the method failed its check. With La, Al and Y, mean shifts from the blank were 0.37 V off, where predicting no shift gives 0.29, though the three came out in the measured order. From the stack with no layer, which wasn't the check's zero, they were 0.20 V off. The measured values were interpolated or scaled from other doses, and the other elements and quantities are unchecked at this one. Measured with Al alone, in other stacks: +40 mV for each 10¹⁴/cm² (Suarez-Segovia et al., IEEE Electron Device Letters), and +0.12 V for 0.56 nm of its oxide (Zheng et al., IEEE Transactions on Electron Devices, 2022). Measured with Ta alone, in other stacks: about +0.1 V from a cap of unknown dose (Sato et al., VLSI Symposium 2008).", "limits": "There is no silicon channel, gate metal or fixed charge, and the layer was put at the interface by hand. The potentials have no explicit long-range electrostatics. PET-MAD's energies favour large dipoles more than r²SCAN's do, so it probably exaggerates differences between layers. The slab's free faces can set its gap. The melt's height is fixed by an assumed volume for each oxide, which the added thickness mostly repeats.", "note": "This is one small glass. Its step scatters from glass to glass by 0.6 to 1.2 V, depending on the layer, so only the mean of many is a prediction. A state's shares are as the DFT code divides it among the atoms, and another division would give other shares.", "zero_of_the_shifts": "The blank only adds HfO₂ to HfO₂, which should shift nothing, yet its vacuum step lies 0.41 ± 0.05 V from that of the stack with no layer, for an unknown cause. So the zero of these shifts is unsure by about that much, and those from the blank were mostly more negative than the measured ones.", "threshold_shift_of_all_cells_V": {"mean": 0.024, "standard_error": 0.073, "cells": 128, "mean_from_the_stack_with_no_layer": 0.434}, "r2SCAN": {"vacuum_step_hafnia_less_silica_eV": -2.644, "slab_gap_eV": 3.485, "highest_filled_state_shares": {"Si": 0.01, "O": 0.96, "Hf": 0.02, "Al": 0.01, "Ta": 0.01}, "lowest_empty_state_shares": {"Si": 0.0, "O": 0.4, "Hf": 0.59, "Al": 0.0, "Ta": 0.01}, "threshold_shift_V": 0.924, "largest_force_left_eV_per_angstrom": 0.081, "dopants": {"Al": {"effective_coordination_number": 4.16, "oxygen_bond_angstrom": 1.79, "share_of_its_oxygens_on_Si": 0.23, "share_of_its_oxygens_on_Hf": 0.59}, "Ta": {"effective_coordination_number": 4.91, "oxygen_bond_angstrom": 1.938, "share_of_its_oxygens_on_Si": 0.21, "share_of_its_oxygens_on_Hf": 0.59}}, "Si_O_Si_bridges": 43, "oxygens_on_one_Si": 10, "O_O_bonds": 0}, "structure_from_the_learned_potentials": {"cell_angstrom": [10.5, 10.5, 31.0], "elements": "Si O O Si Si O O O O Si O O O Si O Si O Si O O O O Si O Si Si Si Si O O Si O O O Si Si Si Si O O O O Si O O O Si O O O O O O O O Si O O O O O O O O O Si O Si O Si O Si O O O Hf O O Hf O Hf Hf Hf O O Hf Hf O Hf O O O Hf O Hf O O O O O Hf Hf O O Hf O Hf O O O O O O Hf Hf O O Hf O O O O O Hf O Hf O O O Hf O Hf O O O Hf Hf O O Hf O O O O Al O Al O Ta O O O O O Al O O O Ta O O O O O O O O O Ta O Al Ta Ta Al O Al O O O Ta", "tags": "011110101110101011011100011100110011010010000101001111111101111000100001212211212121211222211211112122212211112111122122121122222212211212112121111111111111111111111111111111111111", "positions_angstrom": [[6.169, 8.598, 8.78], [4.815, 9.682, 19.262], [10.176, 3.24, 9.801], [8.028, 2.271, 11.464], [5.235, 8.372, 13.47], [3.147, 6.063, 7.021], [9.985, 8.217, 13.269], [7.966, 6.501, 6.277], [5.546, 7.994, 10.165], [6.392, 0.681, 13.723], [1.829, 1.71, 17.373], [3.481, 0.656, 8.44], [6.621, 4.323, 13.268], [1.668, 5.991, 7.711], [9.934, 2.158, 16.069], [1.436, 3.488, 6.411], [8.768, 1.231, 10.393], [1.573, 1.093, 12.555], [7.749, 8.847, 8.971], [1.033, 2.56, 12.072], [5.088, 1.193, 10.435], [2.923, 5.924, 11.806], [9.06, 3.06, 6.757], [9.16, 4.525, 7.402], [2.323, 1.757, 8.628], [0.028, 3.621, 11.335], [5.944, 4.094, 11.826], [1.67, 6.324, 10.831], [2.502, 4.258, 5.398], [5.231, 5.897, 5.621], [8.688, 7.784, 9.744], [9.143, 3.276, 12.147], [0.892, 1.212, 9.15], [1.892, 6.64, 9.19], [6.267, 6.898, 11.148], [9.392, 7.453, 14.566], [6.396, 6.218, 6.764], [0.155, 8.779, 11.913], [6.425, 4.864, 7.702], [9.197, 1.808, 7.791], [7.84, 6.871, 10.778], [5.918, 7.503, 7.62], [6.14, 3.351, 7.125], [2.119, 2.193, 7.076], [5.834, 2.175, 8.194], [2.976, 2.733, 9.788], [3.899, 4.96, 6.048], [6.136, 7.275, 12.709], [10.445, 3.09, 5.817], [4.702, 3.563, 6.376], [1.612, 6.56, 14.138], [3.006, 1.001, 11.815], [1.333, 7.781, 11.455], [0.563, 5.156, 11.187], [5.618, 5.445, 10.993], [3.881, 2.107, 11.036], [4.534, 3.265, 11.935], [6.946, 3.277, 10.816], [7.493, 2.953, 6.242], [3.986, 5.722, 14.33], [7.395, 0.803, 14.96], [9.685, 8.704, 10.609], [1.928, 1.029, 14.137], [9.209, 6.753, 8.608], [0.376, 6.528, 6.79], [5.028, 0.92, 8.859], [7.189, 1.411, 12.526], [9.854, 1.72, 9.273], [5.696, 10.062, 8.359], [9.309, 6.097, 7.16], [1.32, 4.409, 7.771], [2.986, 6.58, 13.314], [7.346, 10.165, 23.784], [4.753, 4.6, 17.177], [2.092, 2.429, 25.549], [5.596, 3.8, 24.074], [8.968, 3.742, 22.022], [5.217, 7.424, 17.444], [3.848, 6.384, 25.177], [9.247, 1.196, 21.521], [2.096, 3.799, 24.076], [3.575, 8.712, 17.659], [9.095, 9.051, 24.077], [5.188, 1.127, 21.373], [5.598, 5.239, 25.6], [7.263, 1.706, 21.494], [0.115, 6.555, 21.779], [7.344, 7.639, 23.593], [0.348, 6.386, 25.177], [0.343, 7.638, 23.592], [9.096, 7.68, 25.55], [3.069, 7.414, 19.604], [9.453, 10.002, 20.312], [5.597, 10.489, 25.6], [3.963, 6.999, 21.456], [3.07, 9.131, 21.504], [8.139, 7.033, 17.299], [8.596, 6.273, 21.608], [2.093, 7.679, 25.552], [7.687, 1.692, 17.637], [2.095, 9.05, 24.078], [7.347, 6.385, 25.176], [3.84, 7.638, 23.593], [8.401, 8.107, 19.64], [0.346, 1.136, 25.174], [0.346, 10.163, 23.786], [0.114, 2.782, 21.246], [5.616, 2.708, 18.724], [3.739, 4.856, 20.516], [6.791, 9.65, 17.244], [0.342, 2.387, 23.59], [2.121, 6.382, 21.853], [7.063, 5.204, 19.132], [7.3, 4.773, 21.064], [7.359, 7.888, 21.353], [9.096, 10.489, 25.6], [3.839, 2.387, 23.591], [3.748, 2.879, 17.756], [0.347, 4.915, 23.787], [2.096, 10.488, 25.601], [3.373, 2.864, 15.779], [5.593, 2.43, 25.546], [2.022, 3.207, 21.956], [2.003, 5.567, 19.554], [2.098, 5.237, 25.602], [3.846, 1.136, 25.175], [9.093, 2.43, 25.546], [3.846, 4.914, 23.787], [5.593, 7.68, 25.548], [9.096, 3.801, 24.074], [5.827, 3.577, 21.924], [7.346, 1.137, 25.173], [3.845, 10.163, 23.787], [5.585, 8.847, 21.892], [0.926, 0.136, 20.526], [5.595, 9.051, 24.076], [3.883, 2.919, 21.247], [7.341, 2.39, 23.59], [5.936, 6.355, 21.368], [6.101, 0.619, 18.415], [9.097, 5.239, 25.6], [8.94, 8.99, 22.02], [7.347, 4.916, 23.784], [7.391, 0.136, 20.141], [1.852, 9.039, 20.232], [0.584, 6.586, 18.363], [1.657, 1.004, 19.033], [4.559, 1.028, 17.147], [4.603, 6.058, 16.097], [4.903, 1.172, 14.243], [8.894, 5.942, 14.348], [8.133, 8.411, 14.999], [2.153, 4.124, 18.284], [6.465, 6.048, 15.605], [4.579, 10.016, 20.988], [3.676, 8.076, 13.131], [0.354, 2.315, 19.307], [5.964, 9.75, 13.1], [6.849, 8.063, 16.326], [0.393, 4.893, 20.617], [0.769, 4.67, 16.195], [3.171, 9.736, 16.05], [10.371, 7.5, 15.966], [7.682, 2.969, 20.048], [0.641, 10.319, 12.139], [9.96, 9.579, 18.302], [7.512, 3.639, 15.985], [2.822, 6.9, 16.675], [3.401, 1.048, 15.362], [2.2, 9.764, 18.661], [8.209, 1.929, 15.95], [0.392, 3.201, 17.273], [7.356, 3.673, 18.074], [7.482, 4.938, 14.648], [3.148, 1.884, 19.693], [1.272, 6.333, 15.842], [0.397, 8.077, 20.535], [5.301, 8.197, 15.084], [9.239, 3.92, 18.037], [9.66, 7.754, 18.102]]}, "structure_after_r2SCAN": {"cell_angstrom": [10.5, 10.5, 31.0], "elements": "Si O O Si Si O O O O Si O O O Si O Si O Si O O O O Si O Si Si Si Si O O Si O O O Si Si Si Si O O O O Si O O O Si O O O O O O O O Si O O O O O O O O O Si O Si O Si O Si O O O Hf O O Hf O Hf Hf Hf O O Hf Hf O Hf O O O Hf O Hf O O O O O Hf Hf O O Hf O Hf O O O O O O Hf Hf O O Hf O O O O O Hf O Hf O O O Hf O Hf O O O Hf Hf O O Hf O O O O Al O Al O Ta O O O O O Al O O O Ta O O O O O O O O O Ta O Al Ta Ta Al O Al O O O Ta", "tags": "011110101110101011011100011100110011010010000101001111111101111000100001212211212121211222211211112122212211112111122122121122222212211212112121111111111111111111111111111111111111", "positions_angstrom": [[6.169, 8.598, 8.78], [4.798, 9.948, 19.144], [10.164, 3.261, 9.762], [8.018, 2.37, 11.401], [5.23, 8.509, 13.356], [3.147, 6.063, 7.021], [9.909, 8.379, 13.14], [7.966, 6.501, 6.277], [5.553, 8.047, 10.178], [6.361, 0.806, 13.637], [1.765, 1.982, 17.22], [3.481, 0.656, 8.44], [6.586, 4.447, 13.197], [1.668, 5.991, 7.711], [9.879, 2.429, 15.904], [1.436, 3.488, 6.411], [8.753, 1.275, 10.392], [1.542, 1.196, 12.48], [7.749, 8.847, 8.971], [1.026, 2.664, 12.015], [5.087, 1.216, 10.433], [2.9, 5.984, 11.77], [9.06, 3.06, 6.757], [9.16, 4.525, 7.402], [2.323, 1.757, 8.628], [0.003, 3.699, 11.278], [5.929, 4.174, 11.756], [1.646, 6.381, 10.805], [2.502, 4.258, 5.398], [5.231, 5.897, 5.621], [8.704, 7.802, 9.72], [9.127, 3.362, 12.1], [0.892, 1.212, 9.15], [1.892, 6.64, 9.19], [6.287, 6.959, 11.142], [9.298, 7.657, 14.437], [6.396, 6.218, 6.764], [0.161, 8.882, 11.809], [6.425, 4.864, 7.702], [9.197, 1.808, 7.791], [7.869, 6.931, 10.804], [5.918, 7.503, 7.62], [6.14, 3.351, 7.125], [2.119, 2.193, 7.076], [5.834, 2.175, 8.194], [2.982, 2.766, 9.752], [3.899, 4.96, 6.048], [6.144, 7.355, 12.701], [10.445, 3.09, 5.817], [4.702, 3.563, 6.376], [1.587, 6.832, 14.031], [2.993, 1.078, 11.791], [1.339, 7.849, 11.433], [0.516, 5.239, 11.15], [5.601, 5.532, 10.947], [3.887, 2.156, 11.0], [4.536, 3.328, 11.882], [6.944, 3.377, 10.741], [7.493, 2.953, 6.242], [3.924, 5.932, 14.266], [7.325, 0.975, 14.905], [9.742, 8.762, 10.485], [1.836, 1.16, 14.073], [9.209, 6.753, 8.608], [0.376, 6.528, 6.79], [5.028, 0.92, 8.859], [7.161, 1.556, 12.475], [9.854, 1.72, 9.273], [5.696, 10.062, 8.359], [9.309, 6.097, 7.16], [1.32, 4.409, 7.771], [2.955, 6.768, 13.205], [7.295, 10.5, 23.604], [4.656, 4.855, 17.077], [2.041, 2.764, 25.37], [5.545, 4.136, 23.894], [8.916, 4.077, 21.845], [5.164, 7.695, 17.347], [3.797, 6.719, 24.997], [9.2, 1.527, 21.359], [2.045, 4.134, 23.897], [3.529, 8.976, 17.566], [9.044, 9.386, 23.897], [5.134, 1.446, 21.218], [5.548, 5.574, 25.421], [7.219, 2.025, 21.332], [0.068, 6.866, 21.61], [7.293, 7.974, 23.413], [0.297, 6.721, 24.997], [0.292, 7.973, 23.413], [9.045, 8.015, 25.37], [3.003, 7.726, 19.468], [9.418, 10.339, 20.144], [5.546, 10.824, 25.42], [3.899, 7.294, 21.298], [3.03, 9.447, 21.365], [8.095, 7.301, 17.195], [8.545, 6.607, 21.411], [2.042, 8.014, 25.372], [7.679, 1.946, 17.528], [2.044, 9.385, 23.898], [7.296, 6.721, 24.996], [3.79, 7.973, 23.414], [8.397, 8.441, 19.466], [0.295, 1.471, 24.995], [0.295, 10.498, 23.607], [0.064, 3.113, 21.064], [5.566, 2.955, 18.555], [3.687, 5.179, 20.364], [6.784, 9.887, 17.14], [0.291, 2.722, 23.411], [2.067, 6.674, 21.719], [6.985, 5.481, 18.948], [7.243, 5.108, 20.879], [7.314, 8.236, 21.155], [9.045, 10.824, 25.42], [3.788, 2.722, 23.411], [3.695, 3.117, 17.584], [0.296, 5.25, 23.607], [2.046, 10.823, 25.421], [3.374, 3.049, 15.616], [5.542, 2.766, 25.366], [1.979, 3.516, 21.782], [1.957, 5.855, 19.356], [2.048, 5.573, 25.422], [3.795, 1.472, 24.995], [9.042, 2.766, 25.366], [3.795, 5.249, 23.607], [5.542, 8.015, 25.368], [9.045, 4.136, 23.895], [5.782, 3.906, 21.75], [7.296, 1.472, 24.993], [3.794, 10.498, 23.607], [5.553, 9.191, 21.749], [0.888, 0.457, 20.391], [5.544, 9.386, 23.896], [3.837, 3.233, 21.066], [7.29, 2.725, 23.41], [5.891, 6.689, 21.187], [6.068, 0.877, 18.258], [9.046, 5.574, 25.42], [8.878, 9.327, 21.851], [7.296, 5.251, 23.605], [7.339, 0.437, 20.001], [1.807, 9.362, 20.101], [0.52, 6.928, 18.252], [1.596, 1.301, 18.884], [4.484, 1.218, 17.037], [4.54, 6.315, 16.002], [4.851, 1.269, 14.116], [8.825, 6.135, 14.27], [8.037, 8.615, 14.851], [2.106, 4.387, 18.134], [6.411, 6.259, 15.545], [4.535, 10.331, 20.842], [3.686, 8.23, 12.954], [0.278, 2.593, 19.139], [5.99, 9.87, 12.989], [6.79, 8.295, 16.226], [0.359, 5.194, 20.441], [0.73, 4.952, 16.053], [3.099, 9.924, 15.927], [10.306, 7.766, 15.819], [7.642, 3.276, 19.887], [0.633, 10.421, 12.035], [9.954, 9.928, 18.146], [7.434, 3.844, 15.866], [2.75, 7.147, 16.605], [3.35, 1.217, 15.229], [2.179, 10.08, 18.541], [8.16, 2.147, 15.825], [0.331, 3.476, 17.106], [7.315, 3.932, 17.923], [7.4, 5.151, 14.552], [3.085, 2.188, 19.538], [1.228, 6.612, 15.714], [0.369, 8.412, 20.436], [5.231, 8.387, 14.98], [9.197, 4.228, 17.866], [9.636, 8.104, 17.894]]}, "run_times": ["melt and quench of 2 cells with the learned potential PET-MAD, 64 runs (180 atoms): 3,320 to 6,117 s each on 4 vCPUs (AMD EPYC, Intel Xeon).", "r²SCAN relaxation, 128 runs (180 atoms): 128 to 906 s each on 16 vCPUs (AMD EPYC, Intel Xeon).", "HSE06 single point, 4 runs (180 atoms): 454 to 671 s each on 16 vCPUs (AMD EPYC)."]}